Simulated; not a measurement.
{"formula": "RbCmW2O8", "space_group": "C2/c", "property": "band gap", "method": {"name": "HSE06, without phonons or spin–orbit coupling, but for the values that name the coupling", "program": "dft", "known_error": "We have no test on such magnets, and in our tests on four magnetic dioxides of actinides HSE06 missed the measured gap by 0.3 eV on average."}, "notes": ["HSE06's band edges were sought on its k-mesh, at points where the ground state's bands lie at or near their edges, and where its own levels pointed to a narrower gap. So a place that symmetry doesn't fix is usually taken from those bands, and is only rough.", "That is with the moments along c, and is only an estimate, since a magnet's band edges may be other states in the two methods.", "Coordinates of k are in the reciprocal axes of the conventional cell.", "The remaining notes are on the crystal's structure and ground state.", "Nearly all the compounds of Cm from which the hull is built are copies of like elements' compounds, so a missing competing phase is likelier than usual.", "r²SCAN can choose the wrong magnetic order, or give one to a crystal that really has none."], "values": {"band_gap_eV": 4.95, "gap_type": "indirect", "valence_top_at": "zone-boundary point k = (0, 0, 0.5)", "conduction_bottom_at": "near k = (0, 0.5, 0)", "least_direct_gap_eV": 5.0, "least_direct_gap_at": "Γ", "band_gap_with_spin_orbit_eV": 4.3}, "structure": {"cell": {"a": 10.807, "b": 10.636, "c": 7.65, "beta": 130.58}, "sites": [["Rb", "4e", 0, 0.1979, 0.25], ["Cm", "4e", 0, 0.7733, 0.25], ["W", "8f", 0.1929, 0.4992, 0.732], ["O", "8f", 0.0241, 0.3941, 0.9742], ["O", "8f", 0.1319, 0.0772, 0.6933], ["O", "8f", 0.1873, 0.4303, 0.4373], ["O", "8f", 0.2298, 0.1563, 0.1352]], "relaxed_in": "r²SCAN", "starting_structure": "a guess, made by putting other elements into another crystal's structure, with its cell estimated from like compounds, by learned potentials and a fit to DFT's volumes"}, "ground_state": {"method": "r²SCAN", "program": "dft", "energy_above_hull_meV_per_atom": 0, "band_gap_eV": 3.51, "band_gap_with_spin_orbit_eV": 2.86, "magnetic_order": "antiferromagnetic"}, "notes_on_the_results": {"notes": ["The gap with spin–orbit coupling is HSE06's, less the 0.65 eV that the coupling takes from the gap in r²SCAN on this structure."]}, "run_times": {"this_property": ["HSE06 single point with band energies (24 atoms, 16 k-points, bands at 5 k-points, spin-polarised): 5.9 min on 16 vCPUs (Intel Xeon)."]}}